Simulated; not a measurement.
{"material": "amorphous B₀.₅La₀.₅O₀.₉₁N₀.₃₉ on GaN", "family": "amorphous insulators on GaN and silicon carbide", "design": {"channel": "GaN", "host": "B", "guest": "La", "share": 0.5, "nitrogen": 0.3}, "what": "one periodic stack of amorphous B₀.₅La₀.₅O₀.₉₁N₀.₃₉ and GaN(0001), with two interfaces", "formula": "Ga120La25B25H18N142O51", "method": "Quenched from the melt with the learned potential PET-MAD, and partly relaxed in r²SCAN with the channel's inner planes held. The barriers use this stack's line-up, HSE06 edges for the channel, and dielectric-dependent PBE0 edges for the vibrating glass. The channel is two mirrored halves, whose backs are capped with hydrogen and face each other across a gap.", "check_against_measurements": {"summary": "Barriers for holes were compared with 18 photoemission values from three groups, mostly of simple oxides on GaN. A change of insulator within one group's values was 0.63 eV off, against 1.03 eV for predicting no change, but among the metal oxides alone it was hardly better than predicting no change. Barriers for electrons failed the same check (1.6 eV off, no better than no change), and oxynitrides, the interface's own dipole and the other properties are unchecked.", "properties": {"barrier for holes": {"bar": "missed, with an error in a change of 0.63 eV, where 0.5 was allowed and predicting no change gives 1.03", "least_change_taken_as_resolved": "0.65 eV"}}, "failed": {"barrier for electrons": "an error in a change of 1.63 eV, against a bar of 0.50 and 1.60 for predicting no change"}}, "known_limit": "Against 12 measured cases on GaN and SiC, ten of this method's conduction edges were within about 0.8 eV, as often high as low. MgO's was about 3 eV too low, and that of an oxide of Al and Ti 1.5 eV too high. So a change in the barrier for electrons between insulators was no better than predicting none.", "caveats": ["By our own rule, a cell is partly crystallised if its cations' strongest Bragg peak is over half a perfect crystal's. Glassy ones have 0.15 to 0.4 of it, and some lie between.", "The hybrid's gaps of these glasses can miss those of real films by about 2 eV either way. Silica's is 9.9 eV against a measured 8.9 (Afanas'ev and Stesmans, 2000), and MgO's barriers on GaN are 2.3 eV for holes and 0.1 for electrons, against a measured 1.2 and 2.8 (Supardan and colleagues, 2019)."], "against_photoemission": "This very pair wasn't compared. In the check's La₂O₃ on GaN, the barrier for holes is 0.97 eV below one group's measured value. Nitrogen moves the valence edge, and this design may miss by another amount.", "quench_ps": 13.8, "partly_crystallised": false, "strongest_bragg_peak_of_the_cations": 0.218, "barriers_ev": {"electrons": 1.908, "holes": 0.106}, "r2scan_gap_at_one_k_point_ev": 1.438, "largest_force_left_ev_angstrom": 0.202, "structure_from_learned_potential": {"lattice_angstrom": [[9.567, 5.524, 0.0], [-9.567, 5.524, 0.0], [0.0, 0.0, 47.147]], "sites_fractional": [["Ga", 0.9935, 0.4923, 0.596], ["Ga", 0.1658, 0.8282, 0.5981], ["Ga", 0.9967, 0.9976, 0.5928], ["Ga", 0.1623, 0.3284, 0.5941], ["Ga", 0.3351, 0.6713, 0.5938], ["Ga", 0.3236, 0.1587, 0.5947], ["Ga", 0.4984, 0.4978, 0.5868], ["Ga", 0.6769, 0.8381, 0.5962], ["Ga", 0.5013, 0.0001, 0.5953], ["Ga", 0.6601, 0.3388, 0.5971], ["Ga", 0.8293, 0.6584, 0.5919], ["Ga", 0.8313, 0.1627, 0.5962], ["N", 0.1626, 0.6612, 0.5819], ["N", 0.3314, 0.9973, 0.5823], ["N", 0.1651, 0.1644, 0.5797], ["N", 0.3308, 0.5003, 0.5825], ["N", 0.506, 0.8349, 0.5818], ["N", 0.4899, 0.3262, 0.581], ["N", 0.6644, 0.6653, 0.5806], ["N", 0.834, 0.001, 0.5789], ["N", 0.6642, 0.1711, 0.5836], ["N", 0.8297, 0.4927, 0.5803], ["N", 0.9998, 0.829, 0.5827], ["N", 0.9981, 0.3293, 0.5816], ["Ga", 0.165, 0.666, 0.5404], ["Ga", 0.3328, 0.999, 0.5404], ["Ga", 0.1666, 0.1663, 0.5391], ["Ga", 0.3309, 0.5001, 0.5391], ["Ga", 0.5019, 0.8344, 0.5402], ["Ga", 0.4993, 0.33, 0.539], ["Ga", 0.6683, 0.6693, 0.5387], ["Ga", 0.8335, 0.0008, 0.539], ["Ga", 0.6669, 0.1674, 0.541], ["Ga", 0.8332, 0.498, 0.5396], ["Ga", 0.0015, 0.8336, 0.5402], ["Ga", 0.9988, 0.3324, 0.5402], ["N", 0.0, 0.5, 0.5265], ["N", 0.1667, 0.8333, 0.5265], ["N", 0.0, 0.0, 0.5265], ["N", 0.1667, 0.3333, 0.5265], ["N", 0.3333, 0.6667, 0.5265], ["N", 0.3333, 0.1667, 0.5265], ["N", 0.5, 0.5, 0.5265], ["N", 0.6667, 0.8333, 0.5265], ["N", 0.5, 0.0, 0.5265], ["N", 0.6667, 0.3333, 0.5265], ["N", 0.8333, 0.6667, 0.5265], ["N", 0.8333, 0.1667, 0.5265], ["Ga", 0.0, 0.5, 0.4849], ["Ga", 0.1667, 0.8333, 0.4849], ["Ga", 0.0, 0.0, 0.4849], ["Ga", 0.1667, 0.3333, 0.4849], ["Ga", 0.3333, 0.6667, 0.4849], ["Ga", 0.3333, 0.1667, 0.4849], ["Ga", 0.5, 0.5, 0.4849], ["Ga", 0.6667, 0.8333, 0.4849], ["Ga", 0.5, 0.0, 0.4849], ["Ga", 0.6667, 0.3333, 0.4849], ["Ga", 0.8333, 0.6667, 0.4849], ["Ga", 0.8333, 0.1667, 0.4849], ["N", 0.1667, 0.6667, 0.4714], ["N", 0.3333, 1.0, 0.4714], ["N", 0.1667, 0.1667, 0.4714], ["N", 0.3333, 0.5, 0.4714], ["N", 0.5, 0.8333, 0.4714], ["N", 0.5, 0.3333, 0.4714], ["N", 0.6667, 0.6667, 0.4714], ["N", 0.8333, 1.0, 0.4714], ["N", 0.6667, 0.1667, 0.4714], ["N", 0.8333, 0.5, 0.4714], ["N", 0.0, 0.8333, 0.4714], ["N", 1.0, 0.3333, 0.4714], ["Ga", 0.1667, 0.6667, 0.4299], ["Ga", 0.3333, 1.0, 0.4299], ["Ga", 0.1667, 0.1667, 0.4299], ["Ga", 0.3333, 0.5, 0.4299], ["Ga", 0.5, 0.8333, 0.4299], ["Ga", 0.5, 0.3333, 0.4299], ["Ga", 0.6667, 0.6667, 0.4299], ["Ga", 0.8333, 1.0, 0.4299], ["Ga", 0.6667, 0.1667, 0.4299], ["Ga", 0.8333, 0.5, 0.4299], ["Ga", 0.0, 0.8333, 0.4299], ["Ga", 1.0, 0.3333, 0.4299], ["N", 0.0, 0.5, 0.4163], ["N", 0.1667, 0.8333, 0.4163], ["N", 0.0, 0.0, 0.4163], ["N", 0.1667, 0.3333, 0.4163], ["N", 0.3333, 0.6667, 0.4163], ["N", 0.3333, 0.1667, 0.4163], ["N", 0.5, 0.5, 0.4163], ["N", 0.6667, 0.8333, 0.4163], ["N", 0.5, 0.0, 0.4163], ["N", 0.6667, 0.3333, 0.4163], ["N", 0.8333, 0.6667, 0.4163], ["N", 0.8333, 0.1667, 0.4163], ["Ga", 0.0, 0.5, 0.3748], ["Ga", 0.1667, 0.8333, 0.3748], ["Ga", 0.0, 0.0, 0.3748], ["Ga", 0.1667, 0.3333, 0.3748], ["Ga", 0.3333, 0.6667, 0.3748], ["Ga", 0.3333, 0.1667, 0.3748], ["Ga", 0.5, 0.5, 0.3748], ["Ga", 0.6667, 0.8333, 0.3748], ["Ga", 0.5, 0.0, 0.3748], ["Ga", 0.6667, 0.3333, 0.3748], ["Ga", 0.8333, 0.6667, 0.3748], ["Ga", 0.8333, 0.1667, 0.3748], ["N", 0.1667, 0.6667, 0.3612], ["N", 0.3333, 1.0, 0.3612], ["N", 0.1667, 0.1667, 0.3612], ["N", 0.3333, 0.5, 0.3612], ["N", 0.5, 0.8333, 0.3612], ["N", 0.5, 0.3333, 0.3612], ["N", 0.6667, 0.6667, 0.3612], ["N", 0.8333, 1.0, 0.3612], ["N", 0.6667, 0.1667, 0.3612], ["N", 0.8333, 0.5, 0.3612], ["N", 0.0, 0.8333, 0.3612], ["N", 1.0, 0.3333, 0.3612], ["H", 0.3333, 1.0, 0.3396], ["H", 0.1667, 0.1667, 0.3396], ["H", 0.3333, 0.5, 0.3396], ["H", 0.5, 0.8333, 0.3396], ["H", 0.6667, 0.6667, 0.3396], ["H", 0.6667, 0.1667, 0.3396], ["H", 0.8333, 0.5, 0.3396], ["H", 0.0, 0.8333, 0.3396], ["H", 1.0, 0.3333, 0.3396], ["Ga", 0.0035, 0.5136, 0.9994], ["Ga", 0.1778, 0.8428, 0.9984], ["Ga", 0.9978, 0.9995, 0.9964], ["Ga", 0.1678, 0.3345, 0.0008], ["Ga", 0.3384, 0.6678, 0.9999], ["Ga", 0.3332, 0.1648, 0.0086], ["Ga", 0.5023, 0.5008, 0.0008], ["Ga", 0.6675, 0.8293, 0.001], ["Ga", 0.5153, 0.9874, 0.9971], ["Ga", 0.6612, 0.3319, 0.9982], ["Ga", 0.8307, 0.6647, 0.0013], ["Ga", 0.8399, 0.1705, 0.0005], ["N", 0.1736, 0.6743, 0.0128], ["N", 0.3471, 0.0033, 0.013], ["N", 0.1648, 0.1644, 0.0139], ["N", 0.3339, 0.4979, 0.0132], ["N", 0.5022, 0.8271, 0.0157], ["N", 0.4992, 0.3335, 0.0147], ["N", 0.6676, 0.6637, 0.0159], ["N", 0.834, 0.0008, 0.0134], ["N", 0.67, 0.1676, 0.0116], ["N", 0.829, 0.4969, 0.0134], ["N", 0.003, 0.835, 0.0114], ["N", 0.0037, 0.3423, 0.0131], ["Ga", 0.1679, 0.6676, 0.0547], ["Ga", 0.3355, 0.9978, 0.0555], ["Ga", 0.164, 0.1659, 0.0559], ["Ga", 0.3338, 0.5003, 0.0551], ["Ga", 0.5004, 0.8329, 0.0558], ["Ga", 0.5023, 0.3356, 0.0563], ["Ga", 0.6669, 0.6668, 0.0562], ["Ga", 0.8331, 0.9997, 0.0549], ["Ga", 0.6666, 0.1663, 0.0541], ["Ga", 0.8326, 0.4994, 0.0549], ["Ga", 0.0006, 0.8341, 0.0541], ["Ga", 0.0, 0.3349, 0.055], ["N", 0.0, 0.5, 0.0687], ["N", 0.1667, 0.8333, 0.0687], ["N", 0.0, 0.0, 0.0687], ["N", 0.1667, 0.3333, 0.0687], ["N", 0.3333, 0.6667, 0.0687], ["N", 0.3333, 0.1667, 0.0687], ["N", 0.5, 0.5, 0.0687], ["N", 0.6667, 0.8333, 0.0687], ["N", 0.5, 0.0, 0.0687], ["N", 0.6667, 0.3333, 0.0687], ["N", 0.8333, 0.6667, 0.0687], ["N", 0.8333, 0.1667, 0.0687], ["Ga", 0.0, 0.5, 0.1102], ["Ga", 0.1667, 0.8333, 0.1102], ["Ga", 0.0, 0.0, 0.1102], ["Ga", 0.1667, 0.3333, 0.1102], ["Ga", 0.3333, 0.6667, 0.1102], ["Ga", 0.3333, 0.1667, 0.1102], ["Ga", 0.5, 0.5, 0.1102], ["Ga", 0.6667, 0.8333, 0.1102], ["Ga", 0.5, 0.0, 0.1102], ["Ga", 0.6667, 0.3333, 0.1102], ["Ga", 0.8333, 0.6667, 0.1102], ["Ga", 0.8333, 0.1667, 0.1102], ["N", 0.1667, 0.6667, 0.1238], ["N", 0.3333, 1.0, 0.1238], ["N", 0.1667, 0.1667, 0.1238], ["N", 0.3333, 0.5, 0.1238], ["N", 0.5, 0.8333, 0.1238], ["N", 0.5, 0.3333, 0.1238], ["N", 0.6667, 0.6667, 0.1238], ["N", 0.8333, 1.0, 0.1238], ["N", 0.6667, 0.1667, 0.1238], ["N", 0.8333, 0.5, 0.1238], ["N", 0.0, 0.8333, 0.1238], ["N", 1.0, 0.3333, 0.1238], ["Ga", 0.1667, 0.6667, 0.1653], ["Ga", 0.3333, 1.0, 0.1653], ["Ga", 0.1667, 0.1667, 0.1653], ["Ga", 0.3333, 0.5, 0.1653], ["Ga", 0.5, 0.8333, 0.1653], ["Ga", 0.5, 0.3333, 0.1653], ["Ga", 0.6667, 0.6667, 0.1653], ["Ga", 0.8333, 1.0, 0.1653], ["Ga", 0.6667, 0.1667, 0.1653], ["Ga", 0.8333, 0.5, 0.1653], ["Ga", 0.0, 0.8333, 0.1653], ["Ga", 1.0, 0.3333, 0.1653], ["N", 0.0, 0.5, 0.1788], ["N", 0.1667, 0.8333, 0.1788], ["N", 0.0, 0.0, 0.1788], ["N", 0.1667, 0.3333, 0.1788], ["N", 0.3333, 0.6667, 0.1788], ["N", 0.3333, 0.1667, 0.1788], ["N", 0.5, 0.5, 0.1788], ["N", 0.6667, 0.8333, 0.1788], ["N", 0.5, 0.0, 0.1788], ["N", 0.6667, 0.3333, 0.1788], ["N", 0.8333, 0.6667, 0.1788], ["N", 0.8333, 0.1667, 0.1788], ["Ga", 0.0, 0.5, 0.2203], ["Ga", 0.1667, 0.8333, 0.2203], ["Ga", 0.0, 0.0, 0.2203], ["Ga", 0.1667, 0.3333, 0.2203], ["Ga", 0.3333, 0.6667, 0.2203], ["Ga", 0.3333, 0.1667, 0.2203], ["Ga", 0.5, 0.5, 0.2203], ["Ga", 0.6667, 0.8333, 0.2203], ["Ga", 0.5, 0.0, 0.2203], ["Ga", 0.6667, 0.3333, 0.2203], ["Ga", 0.8333, 0.6667, 0.2203], ["Ga", 0.8333, 0.1667, 0.2203], ["N", 0.1667, 0.6667, 0.2339], ["N", 0.3333, 1.0, 0.2339], ["N", 0.1667, 0.1667, 0.2339], ["N", 0.3333, 0.5, 0.2339], ["N", 0.5, 0.8333, 0.2339], ["N", 0.5, 0.3333, 0.2339], ["N", 0.6667, 0.6667, 0.2339], ["N", 0.8333, 1.0, 0.2339], ["N", 0.6667, 0.1667, 0.2339], ["N", 0.8333, 0.5, 0.2339], ["N", 0.0, 0.8333, 0.2339], ["N", 1.0, 0.3333, 0.2339], ["H", 0.3333, 1.0, 0.2556], ["H", 0.1667, 0.1667, 0.2556], ["H", 0.3333, 0.5, 0.2556], ["H", 0.5, 0.8333, 0.2556], ["H", 0.6667, 0.6667, 0.2556], ["H", 0.6667, 0.1667, 0.2556], ["H", 0.8333, 0.5, 0.2556], ["H", 0.0, 0.8333, 0.2556], ["H", 1.0, 0.3333, 0.2556], ["La", 0.413, 0.3769, 0.6678], ["N", 0.5617, 0.5634, 0.7001], ["O", 0.482, 0.3119, 0.7777], ["O", 0.706, 0.0805, 0.6965], ["La", 0.6079, 0.8714, 0.671], ["O", 0.6726, 0.4331, 0.8753], ["O", 0.9173, 0.7257, 0.7393], ["O", 0.7158, 0.1686, 0.9107], ["O", 0.9601, 0.5459, 0.8986], ["O", 0.6392, 0.2302, 0.7432], ["La", 0.398, 0.8056, 0.8793], ["B", 0.2454, 0.9584, 0.8308], ["N", 0.6341, 0.7738, 0.962], ["N", 0.4588, 0.4455, 0.8208], ["B", 0.4939, 0.8395, 0.8173], ["N", 0.3982, 0.7109, 0.8263], ["B", 0.5165, 0.602, 0.7219], ["O", 0.2689, 0.1445, 0.6355], ["B", 0.8584, 0.0159, 0.6354], ["N", 0.6089, 0.9452, 0.8059], ["O", 0.3057, 0.0948, 0.8224], ["O", 0.2491, 0.5385, 0.7728], ["O", 0.9093, 0.6811, 0.8467], ["B", 0.4704, 0.3758, 0.7993], ["O", 0.35, 0.7105, 0.6334], ["B", 0.4998, 0.7853, 0.951], ["O", 0.3468, 0.8905, 0.7818], ["O", 0.5504, 0.2394, 0.6973], ["N", 0.8805, 0.8674, 0.7755], ["O", 0.206, 0.9016, 0.9606], ["B", 0.2416, 0.2584, 0.7286], ["O", 0.1774, 0.5537, 0.7156], ["B", 0.096, 0.6299, 0.8889], ["O", 0.1806, 0.7515, 0.9031], ["La", 0.8084, 0.0304, 0.8411], ["B", 0.5411, 0.1633, 0.7223], ["O", 0.3513, 0.8154, 0.6874], ["O", 0.5026, 0.7664, 0.9201], ["N", 0.0125, 0.2096, 0.8073], ["B", 0.9974, 0.3213, 0.8091], ["N", 0.4629, 0.6326, 0.7451], ["N", 0.2019, 0.8212, 0.6376], ["N", 0.9912, 0.9406, 0.8533], ["B", 0.6554, 0.6553, 0.9597], ["O", 0.6441, 0.9853, 0.8776], ["O", 0.1437, 0.3055, 0.9607], ["La", 0.3413, 0.7948, 0.7385], ["O", 0.793, 0.6768, 0.9613], ["O", 0.0937, 0.9112, 0.6942], ["N", 0.0081, 0.0422, 0.6336], ["B", 0.9513, 0.9577, 0.8818], ["O", 0.8821, 0.8405, 0.9008], ["B", 0.986, 0.6487, 0.7446], ["O", 0.4442, 0.3173, 0.9262], ["N", 0.9864, 0.4352, 0.8054], ["La", 0.3386, 0.4767, 0.9268], ["O", 0.4284, 0.5522, 0.8805], ["La", 0.1431, 0.5989, 0.6667], ["La", 0.5291, 0.113, 0.7903], ["B", 0.8426, 0.7355, 0.7646], ["O", 0.9513, 0.2767, 0.8651], ["O", 0.1444, 0.5935, 0.865], ["La", 0.0976, 0.0603, 0.7964], ["O", 0.8933, 0.1983, 0.9598], ["La", 0.7666, 0.9763, 0.9287], ["La", 0.6837, 0.645, 0.8753], ["B", 0.8272, 0.169, 0.7111], ["O", 0.9738, 0.461, 0.6345], ["O", 0.3077, 0.898, 0.8433], ["N", 0.4758, 0.058, 0.8918], ["N", 0.8163, 0.1188, 0.6355], ["B", 0.0216, 0.2269, 0.882], ["O", 0.3659, 0.6665, 0.9613], ["B", 0.7434, 0.5027, 0.647], ["La", 0.4766, 0.236, 0.8633], ["La", 0.2663, 0.4603, 0.8471], ["O", 0.4285, 0.0335, 0.7261], ["O", 0.1104, 0.7065, 0.7572], ["O", 0.7953, 0.8703, 0.6927], ["La", 0.4348, 0.0728, 0.94], ["La", 0.962, 0.9708, 0.7269], ["B", 0.0157, 0.1782, 0.9585], ["O", 0.8798, 0.1337, 0.7338], ["B", 0.2355, 0.4734, 0.7075], ["O", 0.915, 0.5127, 0.7366], ["O", 0.4652, 0.9623, 0.6352], ["B", 0.3379, 0.8333, 0.6369], ["N", 0.6218, 0.3207, 0.9582], ["O", 0.7921, 0.5212, 0.6747], ["O", 0.1605, 0.3213, 0.8891], ["B", 0.1483, 0.1621, 0.6354], ["N", 0.2519, 0.3975, 0.7317], ["La", 0.7653, 0.2719, 0.6617], ["O", 0.6955, 0.7791, 0.8398], ["O", 0.1755, 0.1613, 0.7494], ["B", 0.3227, 0.519, 0.7526], ["B", 0.6132, 0.0768, 0.8924], ["O", 0.9057, 0.3071, 0.7019], ["O", 0.7286, 0.6063, 0.7702], ["B", 0.9898, 0.8198, 0.8427], ["La", 0.9133, 0.8071, 0.662], ["O", 0.8109, 0.6224, 0.6302], ["La", 0.0151, 0.7709, 0.9347], ["N", 0.9897, 0.0398, 0.9577], ["N", 0.5286, 0.94, 0.9582], ["N", 0.9486, 0.0812, 0.8893], ["La", 0.8437, 0.3731, 0.9354], ["N", 0.6339, 0.3715, 0.6359], ["O", 0.1033, 0.8625, 0.8206], ["N", 0.5391, 0.5094, 0.9593], ["O", 0.2686, 0.4721, 0.6801], ["N", 0.7516, 0.8645, 0.6334], ["La", 0.0121, 0.3755, 0.7512], ["La", 0.3125, 0.009, 0.6796], ["La", 0.6116, 0.6995, 0.7972], ["La", 0.8563, 0.4268, 0.8519], ["O", 0.1867, 0.3017, 0.6329], ["O", 0.279, 0.2257, 0.7031], ["La", 0.1825, 0.6941, 0.8073], ["B", 0.54, 0.3819, 0.9479], ["O", 0.9912, 0.5619, 0.962], ["La", 0.689, 0.4591, 0.7272], ["O", 0.6359, 0.2361, 0.8327]]}, "structure_after_r2scan": {"lattice_angstrom": [[9.567, 5.524, 0.0], [-9.567, 5.524, 0.0], [0.0, 0.0, 47.147]], "sites_fractional": [["Ga", 0.9952, 0.4945, 0.5957], ["Ga", 0.1666, 0.8279, 0.5987], ["Ga", 0.9972, 0.9964, 0.5944], ["Ga", 0.1611, 0.3288, 0.5946], ["Ga", 0.3369, 0.6728, 0.5941], ["Ga", 0.3231, 0.1609, 0.5955], ["Ga", 0.4992, 0.4978, 0.588], ["Ga", 0.6757, 0.8377, 0.5979], ["Ga", 0.5011, 0.0011, 0.5954], ["Ga", 0.66, 0.3393, 0.5964], ["Ga", 0.8318, 0.6617, 0.5922], ["Ga", 0.8313, 0.1618, 0.5972], ["N", 0.1646, 0.6623, 0.5817], ["N", 0.3315, 0.9992, 0.5825], ["N", 0.1638, 0.1644, 0.58], ["N", 0.3311, 0.5005, 0.5826], ["N", 0.5071, 0.8366, 0.5817], ["N", 0.4891, 0.3263, 0.5806], ["N", 0.6647, 0.6665, 0.581], ["N", 0.8339, 0.9995, 0.5799], ["N", 0.6655, 0.1712, 0.5835], ["N", 0.8309, 0.4952, 0.5801], ["N", 0.0022, 0.8307, 0.5825], ["N", 0.9968, 0.3291, 0.5816], ["Ga", 0.1653, 0.6662, 0.5406], ["Ga", 0.3327, 0.9994, 0.5408], ["Ga", 0.1662, 0.166, 0.5396], ["Ga", 0.331, 0.5001, 0.5395], ["Ga", 0.5024, 0.8347, 0.5405], ["Ga", 0.4987, 0.3301, 0.5391], ["Ga", 0.668, 0.6694, 0.5393], ["Ga", 0.8335, 0.0005, 0.5399], ["Ga", 0.6671, 0.1673, 0.5412], ["Ga", 0.8335, 0.4986, 0.5397], ["Ga", 0.002, 0.8341, 0.5406], ["Ga", 0.9985, 0.3322, 0.5405], ["N", 0.0, 0.5, 0.5265], ["N", 0.1667, 0.8333, 0.5265], ["N", 0.0, 0.0, 0.5265], ["N", 0.1667, 0.3333, 0.5265], ["N", 0.3333, 0.6667, 0.5265], ["N", 0.3333, 0.1667, 0.5265], ["N", 0.5, 0.5, 0.5265], ["N", 0.6667, 0.8333, 0.5265], ["N", 0.5, 0.0, 0.5265], ["N", 0.6667, 0.3333, 0.5265], ["N", 0.8333, 0.6667, 0.5265], ["N", 0.8333, 0.1667, 0.5265], ["Ga", 0.0, 0.5, 0.4849], ["Ga", 0.1667, 0.8333, 0.4849], ["Ga", 0.0, 0.0, 0.4849], ["Ga", 0.1667, 0.3333, 0.4849], ["Ga", 0.3333, 0.6667, 0.4849], ["Ga", 0.3333, 0.1667, 0.4849], ["Ga", 0.5, 0.5, 0.4849], ["Ga", 0.6667, 0.8333, 0.4849], ["Ga", 0.5, 0.0, 0.4849], ["Ga", 0.6667, 0.3333, 0.4849], ["Ga", 0.8333, 0.6667, 0.4849], ["Ga", 0.8333, 0.1667, 0.4849], ["N", 0.1667, 0.6667, 0.4714], ["N", 0.3333, 1.0, 0.4714], ["N", 0.1667, 0.1667, 0.4714], ["N", 0.3333, 0.5, 0.4714], ["N", 0.5, 0.8333, 0.4714], ["N", 0.5, 0.3333, 0.4714], ["N", 0.6667, 0.6667, 0.4714], ["N", 0.8333, 1.0, 0.4714], ["N", 0.6667, 0.1667, 0.4714], ["N", 0.8333, 0.5, 0.4714], ["N", 0.0, 0.8333, 0.4714], ["N", 1.0, 0.3333, 0.4714], ["Ga", 0.1667, 0.6667, 0.4299], ["Ga", 0.3333, 1.0, 0.4299], ["Ga", 0.1667, 0.1667, 0.4299], ["Ga", 0.3333, 0.5, 0.4299], ["Ga", 0.5, 0.8333, 0.4299], ["Ga", 0.5, 0.3333, 0.4299], ["Ga", 0.6667, 0.6667, 0.4299], ["Ga", 0.8333, 1.0, 0.4299], ["Ga", 0.6667, 0.1667, 0.4299], ["Ga", 0.8333, 0.5, 0.4299], ["Ga", 0.0, 0.8333, 0.4299], ["Ga", 1.0, 0.3333, 0.4299], ["N", 0.0, 0.5, 0.4163], ["N", 0.1667, 0.8333, 0.4163], ["N", 0.0, 0.0, 0.4163], ["N", 0.1667, 0.3333, 0.4163], ["N", 0.3333, 0.6667, 0.4163], ["N", 0.3333, 0.1667, 0.4163], ["N", 0.5, 0.5, 0.4163], ["N", 0.6667, 0.8333, 0.4163], ["N", 0.5, 0.0, 0.4163], ["N", 0.6667, 0.3333, 0.4163], ["N", 0.8333, 0.6667, 0.4163], ["N", 0.8333, 0.1667, 0.4163], ["Ga", 0.0, 0.5, 0.3748], ["Ga", 0.1667, 0.8333, 0.3748], ["Ga", 0.0, 0.0, 0.3748], ["Ga", 0.1667, 0.3333, 0.3748], ["Ga", 0.3333, 0.6667, 0.3748], ["Ga", 0.3333, 0.1667, 0.3748], ["Ga", 0.5, 0.5, 0.3748], ["Ga", 0.6667, 0.8333, 0.3748], ["Ga", 0.5, 0.0, 0.3748], ["Ga", 0.6667, 0.3333, 0.3748], ["Ga", 0.8333, 0.6667, 0.3748], ["Ga", 0.8333, 0.1667, 0.3748], ["N", 0.1667, 0.6667, 0.3612], ["N", 0.3333, 1.0, 0.3612], ["N", 0.1667, 0.1667, 0.3612], ["N", 0.3333, 0.5, 0.3612], ["N", 0.5, 0.8333, 0.3612], ["N", 0.5, 0.3333, 0.3612], ["N", 0.6667, 0.6667, 0.3612], ["N", 0.8333, 1.0, 0.3612], ["N", 0.6667, 0.1667, 0.3612], ["N", 0.8333, 0.5, 0.3612], ["N", 0.0, 0.8333, 0.3612], ["N", 1.0, 0.3333, 0.3612], ["H", 0.3333, 1.0, 0.3396], ["H", 0.1667, 0.1667, 0.3396], ["H", 0.3333, 0.5, 0.3396], ["H", 0.5, 0.8333, 0.3396], ["H", 0.6667, 0.6667, 0.3396], ["H", 0.6667, 0.1667, 0.3396], ["H", 0.8333, 0.5, 0.3396], ["H", 0.0, 0.8333, 0.3396], ["H", 1.0, 0.3333, 0.3396], ["Ga", 0.0014, 0.5087, 0.9983], ["Ga", 0.1762, 0.8418, 0.9986], ["Ga", 0.9979, 0.9987, 0.9967], ["Ga", 0.1672, 0.3333, 0.0009], ["Ga", 0.3365, 0.6673, 0.9999], ["Ga", 0.3331, 0.1646, 0.0085], ["Ga", 0.5014, 0.5012, 0.0004], ["Ga", 0.6667, 0.8295, 0.0005], ["Ga", 0.5126, 0.9859, 0.9973], ["Ga", 0.663, 0.3344, 0.9977], ["Ga", 0.8299, 0.6638, 0.0007], ["Ga", 0.8399, 0.1711, 0.9997], ["N", 0.1711, 0.6725, 0.0126], ["N", 0.346, 0.0026, 0.0136], ["N", 0.1644, 0.1637, 0.0142], ["N", 0.3331, 0.4975, 0.0134], ["N", 0.5017, 0.826, 0.0157], ["N", 0.4991, 0.3345, 0.0147], ["N", 0.6674, 0.6643, 0.0156], ["N", 0.8335, 0.0009, 0.0133], ["N", 0.6696, 0.1677, 0.0114], ["N", 0.8301, 0.4982, 0.0134], ["N", 0.0015, 0.8337, 0.0117], ["N", 0.0037, 0.3407, 0.0133], ["Ga", 0.1672, 0.6672, 0.0542], ["Ga", 0.3354, 0.9977, 0.0554], ["Ga", 0.1639, 0.1659, 0.0558], ["Ga", 0.3337, 0.5002, 0.0549], ["Ga", 0.5004, 0.8326, 0.0557], ["Ga", 0.5024, 0.3358, 0.056], ["Ga", 0.667, 0.667, 0.0557], ["Ga", 0.8328, 0.9999, 0.0545], ["Ga", 0.6669, 0.1667, 0.0536], ["Ga", 0.8329, 0.4997, 0.0546], ["Ga", 0.9999, 0.8337, 0.054], ["Ga", 0.9998, 0.3349, 0.0547], ["N", 0.0, 0.5, 0.0687], ["N", 0.1667, 0.8333, 0.0687], ["N", 0.0, 0.0, 0.0687], ["N", 0.1667, 0.3333, 0.0687], ["N", 0.3333, 0.6667, 0.0687], ["N", 0.3333, 0.1667, 0.0687], ["N", 0.5, 0.5, 0.0687], ["N", 0.6667, 0.8333, 0.0687], ["N", 0.5, 0.0, 0.0687], ["N", 0.6667, 0.3333, 0.0687], ["N", 0.8333, 0.6667, 0.0687], ["N", 0.8333, 0.1667, 0.0687], ["Ga", 0.0, 0.5, 0.1102], ["Ga", 0.1667, 0.8333, 0.1102], ["Ga", 0.0, 0.0, 0.1102], ["Ga", 0.1667, 0.3333, 0.1102], ["Ga", 0.3333, 0.6667, 0.1102], ["Ga", 0.3333, 0.1667, 0.1102], ["Ga", 0.5, 0.5, 0.1102], ["Ga", 0.6667, 0.8333, 0.1102], ["Ga", 0.5, 0.0, 0.1102], ["Ga", 0.6667, 0.3333, 0.1102], ["Ga", 0.8333, 0.6667, 0.1102], ["Ga", 0.8333, 0.1667, 0.1102], ["N", 0.1667, 0.6667, 0.1238], ["N", 0.3333, 1.0, 0.1238], ["N", 0.1667, 0.1667, 0.1238], ["N", 0.3333, 0.5, 0.1238], ["N", 0.5, 0.8333, 0.1238], ["N", 0.5, 0.3333, 0.1238], ["N", 0.6667, 0.6667, 0.1238], ["N", 0.8333, 1.0, 0.1238], ["N", 0.6667, 0.1667, 0.1238], ["N", 0.8333, 0.5, 0.1238], ["N", 0.0, 0.8333, 0.1238], ["N", 1.0, 0.3333, 0.1238], ["Ga", 0.1667, 0.6667, 0.1653], ["Ga", 0.3333, 1.0, 0.1653], ["Ga", 0.1667, 0.1667, 0.1653], ["Ga", 0.3333, 0.5, 0.1653], ["Ga", 0.5, 0.8333, 0.1653], ["Ga", 0.5, 0.3333, 0.1653], ["Ga", 0.6667, 0.6667, 0.1653], ["Ga", 0.8333, 1.0, 0.1653], ["Ga", 0.6667, 0.1667, 0.1653], ["Ga", 0.8333, 0.5, 0.1653], ["Ga", 0.0, 0.8333, 0.1653], ["Ga", 1.0, 0.3333, 0.1653], ["N", 0.0, 0.5, 0.1788], ["N", 0.1667, 0.8333, 0.1788], ["N", 0.0, 0.0, 0.1788], ["N", 0.1667, 0.3333, 0.1788], ["N", 0.3333, 0.6667, 0.1788], ["N", 0.3333, 0.1667, 0.1788], ["N", 0.5, 0.5, 0.1788], ["N", 0.6667, 0.8333, 0.1788], ["N", 0.5, 0.0, 0.1788], ["N", 0.6667, 0.3333, 0.1788], ["N", 0.8333, 0.6667, 0.1788], ["N", 0.8333, 0.1667, 0.1788], ["Ga", 0.0, 0.5, 0.2203], ["Ga", 0.1667, 0.8333, 0.2203], ["Ga", 0.0, 0.0, 0.2203], ["Ga", 0.1667, 0.3333, 0.2203], ["Ga", 0.3333, 0.6667, 0.2203], ["Ga", 0.3333, 0.1667, 0.2203], ["Ga", 0.5, 0.5, 0.2203], ["Ga", 0.6667, 0.8333, 0.2203], ["Ga", 0.5, 0.0, 0.2203], ["Ga", 0.6667, 0.3333, 0.2203], ["Ga", 0.8333, 0.6667, 0.2203], ["Ga", 0.8333, 0.1667, 0.2203], ["N", 0.1667, 0.6667, 0.2339], ["N", 0.3333, 1.0, 0.2339], ["N", 0.1667, 0.1667, 0.2339], ["N", 0.3333, 0.5, 0.2339], ["N", 0.5, 0.8333, 0.2339], ["N", 0.5, 0.3333, 0.2339], ["N", 0.6667, 0.6667, 0.2339], ["N", 0.8333, 1.0, 0.2339], ["N", 0.6667, 0.1667, 0.2339], ["N", 0.8333, 0.5, 0.2339], ["N", 0.0, 0.8333, 0.2339], ["N", 1.0, 0.3333, 0.2339], ["H", 0.3333, 1.0, 0.2556], ["H", 0.1667, 0.1667, 0.2556], ["H", 0.3333, 0.5, 0.2556], ["H", 0.5, 0.8333, 0.2556], ["H", 0.6667, 0.6667, 0.2556], ["H", 0.6667, 0.1667, 0.2556], ["H", 0.8333, 0.5, 0.2556], ["H", 0.0, 0.8333, 0.2556], ["H", 1.0, 0.3333, 0.2556], ["La", 0.4429, 0.382, 0.6748], ["N", 0.603, 0.5936, 0.7028], ["O", 0.5175, 0.3607, 0.7829], ["O", 0.728, 0.1261, 0.6991], ["La", 0.6179, 0.9155, 0.6723], ["O", 0.6878, 0.4542, 0.8825], ["O", 0.9607, 0.7709, 0.746], ["O", 0.6908, 0.1664, 0.9187], ["O", 0.9629, 0.6004, 0.8979], ["O", 0.5994, 0.2216, 0.7471], ["La", 0.3929, 0.834, 0.8799], ["B", 0.2574, 0.9961, 0.8317], ["N", 0.6316, 0.7771, 0.9615], ["N", 0.5042, 0.4996, 0.8261], ["B", 0.4985, 0.8604, 0.8195], ["N", 0.4025, 0.7338, 0.829], ["B", 0.5543, 0.6396, 0.723], ["O", 0.2681, 0.1537, 0.6358], ["B", 0.8588, 0.0154, 0.6366], ["N", 0.6106, 0.9704, 0.8083], ["O", 0.3085, 0.1336, 0.8248], ["O", 0.2798, 0.5614, 0.7739], ["O", 0.9031, 0.7174, 0.8461], ["B", 0.5102, 0.4273, 0.8046], ["O", 0.3602, 0.7144, 0.6333], ["B", 0.4926, 0.7853, 0.9506], ["O", 0.3472, 0.9106, 0.7794], ["O", 0.5358, 0.2692, 0.7019], ["N", 0.8943, 0.9066, 0.7771], ["O", 0.2014, 0.908, 0.9619], ["B", 0.2485, 0.2763, 0.732], ["O", 0.2122, 0.5742, 0.7151], ["B", 0.0954, 0.6815, 0.8871], ["O", 0.1812, 0.8067, 0.9005], ["La", 0.8029, 0.0742, 0.8447], ["B", 0.5191, 0.1721, 0.7231], ["O", 0.3557, 0.822, 0.6843], ["O", 0.492, 0.7669, 0.9196], ["N", 0.0456, 0.2659, 0.8192], ["B", 0.0159, 0.3643, 0.8118], ["N", 0.4952, 0.6665, 0.7458], ["N", 0.2067, 0.8181, 0.6374], ["N", 0.0006, 0.9805, 0.8543], ["B", 0.653, 0.6587, 0.9593], ["O", 0.6412, 0.0071, 0.8814], ["O", 0.1474, 0.2983, 0.9613], ["La", 0.358, 0.8148, 0.7374], ["O", 0.7913, 0.6791, 0.9611], ["O", 0.0685, 0.9005, 0.6934], ["N", 0.0056, 0.0386, 0.6349], ["B", 0.9533, 0.9955, 0.882], ["O", 0.8798, 0.8746, 0.9004], ["B", 0.9947, 0.6645, 0.7463], ["O", 0.4392, 0.319, 0.9267], ["N", 0.9954, 0.4683, 0.8039], ["La", 0.3308, 0.4792, 0.9273], ["O", 0.4331, 0.5312, 0.8824], ["La", 0.1583, 0.594, 0.6661], ["La", 0.5191, 0.1277, 0.7966], ["B", 0.8724, 0.7753, 0.7682], ["O", 0.9146, 0.3087, 0.8756], ["O", 0.1415, 0.6401, 0.8635], ["La", 0.0935, 0.094, 0.8015], ["O", 0.8977, 0.1949, 0.9601], ["La", 0.7575, 0.9871, 0.9292], ["La", 0.683, 0.6679, 0.8753], ["B", 0.8569, 0.2133, 0.7113], ["O", 0.9806, 0.4687, 0.6341], ["O", 0.3402, 0.9468, 0.8393], ["N", 0.4706, 0.0782, 0.8932], ["N", 0.8172, 0.1207, 0.6367], ["B", 0.0077, 0.2656, 0.8855], ["O", 0.3611, 0.6638, 0.9616], ["B", 0.7449, 0.5076, 0.6453], ["La", 0.4841, 0.2714, 0.8687], ["La", 0.284, 0.485, 0.8469], ["O", 0.4188, 0.0366, 0.7194], ["O", 0.122, 0.6911, 0.7555], ["O", 0.7952, 0.9078, 0.6975], ["La", 0.4353, 0.0836, 0.9417], ["La", 0.9849, 0.0088, 0.7274], ["B", 0.0175, 0.1728, 0.9584], ["O", 0.9108, 0.1816, 0.7345], ["B", 0.2729, 0.4945, 0.7078], ["O", 0.9025, 0.5314, 0.7384], ["O", 0.4692, 0.9674, 0.6351], ["B", 0.3449, 0.8352, 0.6379], ["N", 0.6189, 0.328, 0.9588], ["O", 0.7862, 0.5198, 0.6732], ["O", 0.1468, 0.3655, 0.89], ["B", 0.1429, 0.1654, 0.636], ["N", 0.2953, 0.427, 0.7325], ["La", 0.7824, 0.2929, 0.6614], ["O", 0.706, 0.8252, 0.8434], ["O", 0.1865, 0.1962, 0.7556], ["B", 0.3569, 0.5472, 0.7536], ["B", 0.6058, 0.0941, 0.8963], ["O", 0.9386, 0.3475, 0.7001], ["O", 0.7642, 0.6449, 0.7759], ["B", 0.9934, 0.856, 0.8441], ["La", 0.8562, 0.7734, 0.6712], ["O", 0.8149, 0.6322, 0.6302], ["La", 0.0123, 0.8151, 0.934], ["N", 0.9917, 0.033, 0.9576], ["N", 0.5177, 0.9354, 0.9587], ["N", 0.9506, 0.1181, 0.8904], ["La", 0.8362, 0.4006, 0.9283], ["N", 0.6362, 0.3759, 0.6346], ["O", 0.1153, 0.8935, 0.8246], ["N", 0.5362, 0.5141, 0.9594], ["O", 0.3012, 0.4857, 0.6804], ["N", 0.7438, 0.8657, 0.6358], ["La", 0.044, 0.4239, 0.7512], ["La", 0.2801, 0.9984, 0.6767], ["La", 0.6442, 0.749, 0.799], ["La", 0.8604, 0.4679, 0.8508], ["O", 0.1711, 0.3009, 0.6333], ["O", 0.2498, 0.2159, 0.7065], ["La", 0.1931, 0.7261, 0.8075], ["B", 0.5366, 0.3868, 0.9481], ["O", 0.9851, 0.5406, 0.961], ["La", 0.6691, 0.4607, 0.7405], ["O", 0.6436, 0.266, 0.8363]]}, "definitions": "The barrier for holes is the channel's valence edge less the insulator's, and that for electrons is the insulator's conduction edge less the channel's. By our own rule, the glass's valence edge passes over one filled level for every 20 anions, which in oxides usually puts it 0.2 to 0.7 eV under the highest, and with nitrogen can put it further. Its conduction edge passes over up to as many empty levels that are spread over fewer than ten atoms.", "run_times": ["r²SCAN and HSE06 on the channel's crystal (4 atoms): 11 s on 16 vCPUs (Intel Xeon).", "melt, quench and vibrations of the glass with PET-MAD, 6 runs (106 atoms): 2,447 to 2,637 s each on 4 vCPUs (AMD EPYC).", "r²SCAN relaxation of the glass in the DFT code, 6 runs (106 atoms): 281 to 1,489 s each on 16 vCPUs (AMD EPYC, Intel Xeon).", "levels of the glass in the DFT code, once with HSE06 and twice with dielectric-dependent PBE0, 6 runs (106 atoms): 204 to 820 s each on 16 vCPUs (AMD EPYC, Intel Xeon).", "melt and quench of the insulator on the channel with PET-MAD, 10 runs (291 atoms): 855 to 1,903 s each on 16 vCPUs (AMD EPYC, Intel Xeon).", "r²SCAN relaxation of the stack in the DFT code, 10 runs (381 atoms): 616 to 1,017 s each on 16 vCPUs (AMD EPYC, Intel Xeon)."]}